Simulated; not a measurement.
{"formula": "Sr2Pd4AuGa3", "space_group": "P-4m2", "property": "plasma frequency and Fermi velocity", "method": {"name": "r²SCAN", "program": "The DFT code and BoltzTraP2 26.3.1", "known_error": "In our tests on 28 metals, its plasma frequencies missed the measured ones by 13% in the median and were mostly too high, most of all in the magnets Fe and FeSn, at 1.7 and 2.6 times the measured."}, "notes": ["BoltzTraP2 interpolated the bands from 660 irreducible k-points. The sums over the Fermi surface are at 300 K, without spin–orbit coupling. The plasma frequency is Drude's, unscreened. All electrons are taken to have one mean free path λ, which isn't calculated. Correlations that make electrons heavier are left out."], "values": {"plasma_frequency_eV": 4.65, "rms_fermi_velocity_1e5_m_per_s": 6.02, "resistivity_times_mean_free_path_1e-16_ohm_m2": 14.3, "lowest_plasma_frequency_eV": 3.33, "highest_plasma_frequency_eV": 5.18, "resistivity_times_mean_free_path_along_best_axis_1e-16_ohm_m2": 11.6, "resistivity_times_mean_free_path_along_worst_axis_1e-16_ohm_m2": 26.8}, "structure": {"cell": {"a": 4.417, "c": 10.388}, "sites": [["Sr", "2g", 0, 0.5, 0.2516], ["Pd", "1a", 0, 0, 0], ["Pd", "1b", 0.5, 0.5, 0], ["Pd", "2g", 0, 0.5, 0.6458], ["Au", "1c", 0.5, 0.5, 0.5], ["Ga", "1d", 0, 0, 0.5], ["Ga", "2g", 0, 0.5, 0.8831]], "relaxed_in": "r²SCAN", "starting_structure": "a calculated one from the Alexandria database"}, "ground_state": {"method": "r²SCAN", "program": "dft", "energy_above_hull_meV_per_atom": 99, "magnetic_order": "none"}, "notes_on_the_results": {"notes": ["The plasma frequency is 5.18 eV in the ab plane and 3.33 along c, with a root mean square of 4.65. On their own k-mesh, these sums have 0.46 states per eV and atom at the Fermi level.", "The resistivity times λ is 11.6 × 10⁻¹⁶ Ω m² in the ab plane and 26.8 along c, with a harmonic mean of 14.3."]}, "run_times": {"this_property": ["r²SCAN single point with band energies (10 atoms, 256 k-points, bands at 50 k-points): 39 s on 4 vCPUs (Intel Xeon).", "r²SCAN single point with band energies, 6 runs (10 atoms, 256 k-points): from 10 s (bands at 115 k-points) to 83 s (bands at 320 k-points) on 16 vCPUs, summing to 3.8 min.", "BoltzTraP2, band interpolation and Boltzmann transport, 4 runs (10 atoms, 9 bands): from 5 s (50 irreducible k-points) to 12 s (660 irreducible k-points) on 4 vCPUs (AMD EPYC), summing to 30 s.", "Together these used 66 vCPU-minutes."]}}